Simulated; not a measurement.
{"formula": "Co7NiSi16", "space_group": "Fm-3m", "property": "plasma frequency and Fermi velocity", "method": {"name": "r²SCAN", "program": "The DFT code and BoltzTraP2 26.3.1", "known_error": "In our tests on 28 metals, its plasma frequencies missed the measured ones by 13% in the median and were mostly too high, most of all in the magnets Fe and FeSn, at 1.7 and 2.6 times the measured."}, "notes": ["BoltzTraP2 interpolated the bands from 413 irreducible k-points. The sums over the Fermi surface are at 300 K, without spin–orbit coupling. The plasma frequency is Drude's, unscreened. All electrons are taken to have one mean free path λ, which isn't calculated. Correlations that make electrons heavier are left out."], "structure": {"cell": {"a": 10.639}, "sites": [["Co", "4a", 0, 0, 0], ["Co", "24d", 0, 0.25, 0.25], ["Ni", "4b", 0.5, 0.5, 0.5], ["Si", "32f", 0.1248, 0.1248, 0.1248], ["Si", "32f", 0.3737, 0.3737, 0.3737]], "relaxed_in": "r²SCAN", "starting_structure": "an ordered model of a disordered alloy, made by putting other elements into a structure from the Materials Project or the Crystallography Open Database and relaxing it with the learned potential PET-OMat"}, "values": {"plasma_frequency_eV": 5.73, "rms_fermi_velocity_1e5_m_per_s": 7.56, "resistivity_times_mean_free_path_1e-16_ohm_m2": 11.8}, "ground_state": {"method": "r²SCAN", "program": "dft", "energy_above_hull_meV_per_atom": 0, "magnetic_order": "none"}, "run_times": {"this_property": ["r²SCAN single point with band energies, 9 runs (24 atoms, 6×6×6 k-mesh): from 8 s (bands at 16 k-points) to 29 s (bands at 320 k-points) on 16 vCPUs (AMD EPYC), summing to 3.0 min.", "BoltzTraP2, band interpolation and Boltzmann transport, 5 runs (24 atoms, 8 bands): from 8 s (16 irreducible k-points) to 17 s (413 irreducible k-points) on 4 vCPUs (AMD EPYC), summing to 56 s.", "Together these used 51 vCPU-minutes."]}}